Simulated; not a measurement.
{"formula": "Pd7SnAs2", "space_group": "I4/mmm", "property": "optical response and colour of a metal", "method": {"name": "r²SCAN", "program": "dft", "known_error": "In our tests on 21 metals, its reflectance near 633 nm missed the measured one by 4 percentage points in the median, but by 19 to 28 in copper, TiN and AuAl₂, and in an earlier test by 38 in VN."}, "notes": ["The spectrum is that of independent particles, without local fields or spin–orbit coupling. The free electrons' damping isn't calculated, but taken as 0.1 eV. The transitions between bands are smeared by 0.1 eV, and their lifetimes, which would smooth peaks and dips, are left out.", "A reflectance is a flat surface's at normal incidence, and the colour is that of its mirror reflection in daylight. They and ε are means over polarisations. The film is free-standing and has that mean ε, and the sunlight is AM1.5G. The sphere is far smaller than the wavelength, and a value for a range is a mean over photon energy.", "The lowest plasmon is taken as the first energy at which ε₁ rises through zero with an ε₂ under 2, or under 5 if that zero is sharp."], "values": {"unscreened_plasma_energy_of_free_electrons_eV": 4.21, "least_unscreened_plasma_energy_over_polarisations_eV": 3.65, "polarisation_of_plasmon_and_onset": "across c", "lowest_plasmon_eV": null, "interband_onset_eV": null, "reflectance_percent": {"450 nm": 47, "550 nm": 57, "633 nm": 61, "650 nm": 62}, "permittivity_at_633_nm": {"ε1": -7.3, "ε2": 16}, "interband_ε2": {"0.5 eV": 42, "0.75 eV": 39, "1 eV": 61, "1.25 eV": 28, "1.5 eV": 28, "2 eV": 16, "3 eV": 9.5, "5 eV": 6.1}, "plasmonic_quality_−ε1/ε2_at_633_nm": 0.45, "colour_CIELAB": {"L*": 80, "a*": 0, "b*": 9, "C*": 9}, "sunlight_absorbed_by_an_opaque_piece_percent": 38, "daylight_through_a_10_nm_film_percent": 30, "width_of_hyperbolic_range_eV": 0.0, "absorption_of_a_small_sphere_in_water_um2_per_um3": {"400 to 700 nm": 22, "700 to 1350 nm": 4.7}, "mean_interband_ε2_from_800_to_2500_nm": 39}, "structure": {"cell": {"a": 4.057, "c": 19.985}, "sites": [["Pd", "2a", 0, 0, 0], ["Pd", "4d", 0, 0.5, 0.25], ["Pd", "8g", 0, 0.5, 0.1], ["Sn", "2b", 0, 0, 0.5], ["As", "4e", 0, 0, 0.1727]], "relaxed_in": "r²SCAN", "starting_structure": "a calculated one from the Alexandria database"}, "ground_state": {"method": "r²SCAN", "program": "dft", "energy_above_hull_meV_per_atom": 18, "magnetic_order": "none"}, "notes_on_the_results": {"notes": ["The free electrons' plasma energy is 4.21 eV (4.5 across c and 3.6 along c). The plasmon is given for light polarised across c, where the crystal conducts best. That polarisation's ε₁ first rises through zero at 3.61 eV, but with an ε₂ of 8.2 that is too damped to count as a plasmon. That polarisation has no plasmon up to 24 eV.", "Up to 8 eV, the mean ε₂ of the transitions between bands has a local peak of 67 at 0.9 eV. For light polarised across c, the ε₂ of the transitions between bands is already over 1 at 0.3 eV, the lowest energy that is looked at, so no onset is given.", "At 633 nm, depending on the polarisation, it reflects 58% across c and 66% along c, a contrast of 8 points.", "The absorption of a small sphere of it in water has no strong, clear peak between 0.5 and 5 eV, but rises to 71 μm² per μm³ by 5 eV. The sphere's plasmon needs ε₁ near −3.5 and a small ε₂.", "From 6.87 eV to 8 eV, the highest that is looked at, ε₁ is negative for one polarisation and positive for another, and that is the widest of several such stretches. But to count as hyperbolic it has to be larger in size than ε₂ in both, and no such range is 0.05 eV wide. Within that stretch it comes nearest at 7.52 eV, where ε is 0.44 + 4.4i across c and −0.57 + 4.0i along c."]}, "run_times": {"this_property": ["r²SCAN single point with independent-particle optics (10 atoms, 512 k-points, 175 bands, k·p interpolation between the k-points): 2.6 min on 4 vCPUs (AMD EPYC)."]}}